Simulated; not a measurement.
{"formula": "Ba3TiP3", "space_group": "Cmce", "property": "electric field gradients and quadrupole couplings", "method": {"name": "r²SCAN+rVV10", "program": "dft", "known_error": "In our tests on 74 crystals, none a known magnet or with a U, 83 quadrupole couplings lay typically 10% from the measured ones, but small ones can be far off, and in four salts with nearly degenerate d orbitals Fe's Mössbauer splittings were mostly 1.6 to 3 times too large."}, "notes": ["The gradients are for atoms at rest. Vzz is the tensor's principal value of largest size. A coupling is the size of eQVzz/h, for the isotope's tabulated quadrupole moment Q (Stone, IAEA, INDC(NDS)-0833, 2021). A site's number counts its element's sites in the structure's order.", "The gradients are those of the magnetic state, whose order, uneven filling of the orbitals or slight distortion can give a site a gradient or an asymmetry that the structure's symmetry forbids. Where it makes a site's atoms differ, the largest is given. An NQR line leaves out the hyperfine field of that order, which would split it."], "caution": "Some of these results are doubtful; see the notes after them.", "structure": {"cell": {"a": 19.279, "b": 6.841, "c": 12.993}, "sites": [["Ba", "8f", 0, 0.1517, 0.1619], ["Ba", "16g", 0.1773, 0.1786, 0.8671], ["Ti", "8d", 0.4173, 0, 0], ["P", "8f", 0, 0.2078, 0.4102], ["P", "16g", 0.1544, 0.183, 0.6179]], "relaxed_in": "r²SCAN+rVV10", "starting_structure": "a calculated one from the Alexandria database"}, "values": {"sites": {"Ba1": {"Vzz_1e21_V_per_m2": 5.14, "asymmetry": 0.14, "isotope": "137Ba", "quadrupole_coupling_size_MHz": 29.4, "highest_NQR_line_MHz": 14.7}, "Ba2": {"Vzz_1e21_V_per_m2": -4.8, "asymmetry": 0.75, "isotope": "137Ba", "quadrupole_coupling_size_MHz": 27.4, "highest_NQR_line_MHz": 14.9}, "Ti": {"Vzz_1e21_V_per_m2": -1.93, "asymmetry": 0.26, "Vzz_axis": "along a", "isotope": "49Ti", "quadrupole_coupling_size_MHz": 11.6, "highest_NQR_line_MHz": 2.46}, "P1": {"Vzz_1e21_V_per_m2": -2.5, "asymmetry": 0.99}, "P2": {"Vzz_1e21_V_per_m2": -2.69, "asymmetry": 0.62}}}, "ground_state": {"method": "r²SCAN+rVV10", "program": "dft", "energy_above_hull_meV_per_atom": 34, "magnetic_order": "ferromagnetic", "kind_of_order_is_decided_in_this_method": false}, "notes_on_the_results": {"notes": ["At Ba1, Ba2, P1 and P2, a coarser mesh of k-points may change the gradient by up to a quarter, or by 0.04 × 10²¹ V/m² where it is small.", "Where the asymmetry is near 1, Vzz's sign and axis say little.", "The remaining notes are on the crystal's structure and ground state.", "The magnetic order is undecided, since the lowest states are too close to rank with confidence. DFT often gives a metal weak moments that the real one lacks, so this one's may not be real.", "The ground state's Fermi level lies about 0.3 eV above a gap of about 0.4 eV, with 2 electrons between them for every 28 atoms."]}, "run_times": {"this_property": ["r²SCAN+rVV10 single point with electric field gradients, 2 runs (28 atoms, spin-polarised): 82 s (72 k-points) and 1.9 min (120 k-points) on 16 vCPUs (AMD EPYC)."]}}